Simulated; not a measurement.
{"formula": "SrY3Fe4O12", "space_group": "Pm", "property": "relaxed structure and formation energy", "method": {"name": "r²SCAN+U (U = 2.5 eV on Fe)", "program": "dft", "known_error": "On oxides and halides with a U in our tests, it missed measured formation enthalpies by 0.03 eV per atom and volumes by 1% on average. Its competing phases and elements may have used any of our builds. Put on one zero, their energies agreed within 0.13 meV per atom in nine of ten, but about one magnetic run in fifty ended in another state."}, "notes": ["A learned potential took the relaxation's first steps, and DFT finished it. No distortion of lower symmetry was looked for, except any that an order of spins or orbitals brings, so the crystal may be unstable against one.", "The hull is built from a list of measured and predicted phases of these elements, in the same method. Most of those were relaxed by a learned potential and then loosely by DFT, which in a few left the potential's cell as it was.", "The energies of the metals with a U, and of O₂, F₂ and Cl₂, each have a shift that is fitted to measured formation enthalpies.", "The states at the Fermi level are averaged over about 0.1 eV.", "A label such as Y1 counts that element's sites, in the structure's order.", "The formation energy is relative to fcc Sr (ferromagnetic in r²SCAN, unlike the real metal; the moments lower that metal by about 8 meV per Sr atom), hcp Y (ferromagnetic in r²SCAN, unlike the real metal; the moments lower that metal by about 40 meV per Y atom), Fe's fitted energy and O₂'s fitted energy.", "Our list of phases has no other structure of this formula, so none was compared.", "r²SCAN+U can choose the wrong magnetic order, or give one to a crystal that really has none."], "caution": "Some of these results are doubtful; see the notes after them.", "values": {"formation_energy_eV_per_atom": -2.685, "energy_above_hull_meV_per_atom": 27, "band_gap_eV": 0.0, "states_at_fermi_level_per_eV_per_atom": 0.14, "unenhanced_sommerfeld_coefficient_mJ_per_K2_per_mol_of_atoms": 0.34, "density_g_per_cm3": 5.62, "volume_Å3_per_atom": 11.37, "magnetic_order": "ferrimagnetic", "kind_of_order_is_decided_in_this_method": false, "net_moment_μB_per_formula_unit": 0.0, "dimensions_of_bonding": 3, "is_polar": true, "nearest_neighbours_Å": {"Fe–O": 1.95, "Y–O": 2.26, "Sr–O": 2.42}, "neighbours": {"Sr": "8 O at 2.42 to 2.74 Å [1 more O at 3.02 Å]", "Y1": "8 O at 2.26 to 2.73 Å [1 more O at 3.17 Å]", "Y2 and Y3": "8 O at 2.28 to 2.60 Å [1 more O at 3.17 to 3.23 Å]", "Fe1 and Fe2": "6 O at 1.95 to 2.07 Å [FeO₆ octahedron, angles 85 to 97°]", "O1 and O2": "2 Fe at 1.95 to 1.98 Å (147 to 154° apart), 1 Y at 2.26 to 2.28 Å and 1 Sr at 2.42 to 2.53 Å", "O3 and O4": "2 Fe at 1.97 to 1.98 Å (145 to 147° apart) and 2 Y at 2.28 to 2.34 Å", "O5": "2 Fe at 1.96 and 2.01 Å (156° apart), 1 Sr at 2.43 Å and 2 Y at 2.52 and 2.60 Å", "O6": "2 Fe at 1.99 and 2.02 Å (144° apart), 2 Y at 2.28 and 2.58 Å and 1 Sr at 2.71 Å", "O7": "2 Fe at 2.02 and 2.07 Å (149° apart) and 3 Y (1 at 2.32, 1 at 2.43 and 1 at 2.73 Å)", "O8": "2 Fe at 2.02 and 2.03 Å (146° apart), 2 Y at 2.31 and 2.48 Å and 1 Sr at 2.74 Å"}, "shortest_distances_of_other_pairs_Å": {"Y–Fe": 3.08, "Sr–Fe": 3.15, "Sr–Y": 3.71, "Y–Y": 3.71, "Fe–Fe": 3.77}, "lowest_mixture_of_other_formulas": [{"formula": "YFeO3", "space_group": "Pnma", "share_of_atoms": 0.75, "formation_energy_eV_per_atom": -2.871, "structure_is_from": "the Materials Project"}, {"formula": "SrFeO3", "space_group": "Pm-3m", "share_of_atoms": 0.25, "formation_energy_eV_per_atom": -2.236, "structure_is_from": "the Materials Project"}], "energy_above_that_mixture_meV_per_atom": 27}, "structure": {"cell": {"a": 5.358, "b": 7.577, "c": 5.602, "beta": 90.15}, "sites": [["Sr", "1a", -0.0001, 0, 0.0005], ["Y", "1a", 0.4733, 0, 0.5187], ["Y", "1b", 0.5074, 0.5, 0.3908], ["Y", "1b", 0.9731, 0.5, 0.8819], ["Fe", "2c", 0.4858, 0.2512, 0.9558], ["Fe", "2c", 0.9933, 0.2506, 0.448], ["O", "1a", 0.5564, 0, 0.9178], ["O", "1a", 0.8875, 0, 0.4395], ["O", "1b", 0.0925, 0.5, 0.4799], ["O", "1b", 0.3825, 0.5, 0.9934], ["O", "2c", 0.2004, 0.2149, 0.7427], ["O", "2c", 0.3064, 0.205, 0.2668], ["O", "2c", 0.6971, 0.3072, 0.6566], ["O", "2c", 0.7899, 0.3102, 0.1532]], "relaxed_in": "r²SCAN+U (U = 2.5 eV on Fe)", "before_relaxation": {"source": "a guess, made by putting other elements into another crystal's structure, and relaxing or resizing it with learned potentials", "space_group": "Pm", "cell": {"a": 5.326, "b": 7.642, "c": 5.572, "beta": 90.3}, "sites": [["Sr", "1a", 0, 0, 0], ["Y", "1a", 0.4743, 0, 0.5157], ["Y", "1b", 0.5059, 0.5, 0.3905], ["Y", "1b", 0.9738, 0.5, 0.8821], ["Fe", "2c", 0.4863, 0.2514, 0.9535], ["Fe", "2c", 0.9933, 0.2511, 0.4481], ["O", "1a", 0.5511, 0, 0.9178], ["O", "1a", 0.8903, 0, 0.444], ["O", "1b", 0.0899, 0.5, 0.4774], ["O", "1b", 0.3826, 0.5, 0.9944], ["O", "2c", 0.1999, 0.218, 0.7415], ["O", "2c", 0.3057, 0.2046, 0.2668], ["O", "2c", 0.6962, 0.3077, 0.6567], ["O", "2c", 0.7908, 0.3082, 0.1535]]}}, "notes_on_the_results": {"notes": ["Another order lies about as low in the rougher runs, and the net moment is small, so the kind of order isn't decided.", "Through its 8 O, Sr shares faces with 2 Fe, edges with 4 Y and 4 Fe, and corners with 6 Y and 2 Fe. Through its 8 O, Y1 shares faces with 2 Fe, edges with 2 Sr, 2 Y and 4 Fe, and corners with 2 Sr, 4 Y and 2 Fe. Through its 8 O, Y2 shares faces with 2 Fe, edges with 4 Y and 4 Fe, and corners with 4 Sr, 2 Y and 2 Fe. Through its 8 O, Y3 shares faces with 2 Fe, edges with 2 Sr, 2 Y and 4 Fe, and corners with 6 Y and 2 Fe. Through its 6 O, Fe1 shares faces with 2 Y, edges with 2 Sr and 2 Y, and corners with 2 Y and 6 Fe (Fe–O–Fe 144 to 156°). Through its 6 O, Fe2 shares faces with 1 Sr and 1 Y, edges with 4 Y, and corners with 1 Sr, 1 Y and 6 Fe (Fe–O–Fe 144 to 156°).", "The relaxed crystal is itself among the listed phases, one built by analogy with a form of SrPr₃Fe₄O₁₂.", "Its opposed Fe moments are equal, as in an antiferromagnet, and it counts as ferrimagnetic only because no symmetry relates their sites.", "Occupations of the d shells' natural orbitals, out of 1 for each spin, with U = 2.5 eV on Fe: Fe1, majority 1.00 × 3, 0.98, 0.93 and minority 0.30, 0.27, 0.12, 0.11, 0.10; Fe2, majority 1.00 × 3, 0.98, 0.93 and minority 0.30, 0.27, 0.11, 0.10 × 2.", "The electrons with a U may settle in several states, and this is the lowest that a search found in this cell.", "Its Fermi level lies about 0.4 eV below a gap of about 1.6 eV, with 1 hole between them for every 20 atoms. A functional without exact exchange, or a high symmetry, can spread out a carrier that the real crystal traps.", "The crystal comes out as a metal with its U, which suits insulators: a U favours moments, and an order of charges or orbitals that would open a gap can be missed."]}, "run_times": {"relaxation_and_ground_state": ["The learned potential PET-OMat, first guess at the structure, which DFT may not use (20 atoms): 8 s on 4 vCPUs (Intel Xeon).", "r²SCAN+U single point, 6 runs (20 atoms): from 18 s (24 k-points, spin-polarised, light settings) to 56 s (54 k-points, spin-polarised) on 4 vCPUs (AMD EPYC), summing to 3.5 min.", "r²SCAN+U single point, 42 runs (spin-polarised): from 18 s (20 atoms, 108 k-points, light settings) to 2.7 min (40 atoms, 200 k-points) on 16 vCPUs (AMD EPYC), summing to 35 min.", "r²SCAN+U search for the lowest filling of the orbitals, 2 runs (20 atoms, 12 k-points, spin-polarised, light settings): 17 to 44 s each on 4 vCPUs (AMD EPYC).", "r²SCAN+U relaxation, 4 runs (spin-polarised): from 58 s (20 atoms, 180 k-points, 5 steps) to 2.4 min (40 atoms, 90 k-points, 5 steps) on 16 vCPUs (AMD EPYC), summing to 6.5 min.", "r²SCAN+U single point with band energies (20 atoms, 392 k-points, bands at 260 k-points, spin-polarised): 1.8 min on 16 vCPUs (AMD EPYC).", "Together these used 12 vCPU-hours."]}}